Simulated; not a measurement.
{"step": "AlH* → Al* + H*", "face": "Al₃Ti(110)", "about": "Part of a network of reactions for the thermal atomic layer deposition of Al3Ti on itself. The slab was cut from the crystal at rev-vdW-DF2's lattice (a = 3.833, c = 8.610 Å), and is 8.1 Å thick, with its lowest 57% of atoms held and Al outermost. In rev-vdW-DF2 it had the lowest surface energy of 23 endings of 9 low-index faces that aren't polar, each in its smallest cell, at chemical potentials midway between those of the film's equilibria with its two neighbouring solids. In rev-vdW-DF2's tests of this slab with Cl, CO and an adatom, a finer k-mesh than the energies' moved an energy of adsorption by up to 0.03 eV (1.9%), a wider cell (where the site was the same) by 0.007 eV (0.5%), and more held layers by 0.07 eV (4.5%), where the percentages are of those energies' mean size.", "method": "Plane-wave PAW DFT in our DFT code. rev-vdW-DF2 made the structures and vibrations, from starts that learned potentials proposed, and r²SCAN+rVV10, optB88-vdW and RPBE are single points on those structures. optB88-vdW is close kin to rev-vdW-DF2, so their agreement shows little, and RPBE has no dispersion, so it binds large fragments too weakly. A star marks what is adsorbed. Each fragment is alone in its cell on a clean face, where a film that grows is crowded and rough. Energies are electronic, with no zero-point energy unless they say so. The slab is Al66Ti18, with its lowest 48 atoms held, in a cell of 1.40 nm² by 25 Å, with a dipole correction. Its k-mesh is 2×2 shifted for structures and 3×3 shifted for energies, which are extrapolated from a Gaussian smearing of 0.2 eV. Each energy had a search for lower electronic states. rev-vdW-DF2's also tested for a magnet, and the other methods have spin only where it found one. Wavenumbers are with the slab held still, so by the reduced mass the stretch of a bond to one of its atoms is too low, by up to about half where that atom is much the lighter. Reactants and products are each at their lowest found, and apart, from runs that aren't among those timed here. Atoms count as bonded within 1.22 times the sum of their covalent radii plus 0.1 Å, and hollows of different stacking aren't told apart.", "search": "The learned potential PET-MAD began 18 scans and 40 guesses with the bonds half made, and refined the lowest, which it also tried at 24 other places. Another learned potential climbed from 32 copies of the lowest tops. DFT tried 4 of the lowest paths, and a lower one may exist. Moves between sites and conformers are taken to be faster than the step. One calculator jumped between all these structures, which is the likely cause of any warning on its trajectory's energy.", "known_errors": ["Against 15 barriers of small molecules on Ru, Rh, Ir and NiAl, derived from measurements (three are those of functionals that match molecular beams, one of them RPBE), the mean absolute error was 0.41 eV (46% of the mean size) in rev-vdW-DF2, 0.50 (55%) in r²SCAN+rVV10, 0.35 (39%) in optB88-vdW and 0.16 (18%) in RPBE. On average rev-vdW-DF2 put the 7 from the gas 0.56 eV (77%) too low, the 5 splittings on the surface 0.29 eV (31%) too low and the 3 recombinations 0.28 eV (22%) too high. In rev-vdW-DF2, 29 differences between them of over 0.2 eV (0.87 on average) were 58% off, and 86% had the right sign. So rev-vdW-DF2 missed our pass mark (0.2 eV and 25%, with differences under 50% off and 85% right in sign). RPBE met it. Trends between faces are barely tested. No measured case had a halogen, a precursor or a large ligand, or was on Mo or a silicide.", "In all 26 whole reactions that were checked against tabulated enthalpies (of metal halides, carbonyls and RuO₄), all four methods put the way from the gaseous precursor to the film too far uphill, by a mean 1.6 to 1.9 eV a molecule (47% to 57% of the mean size). Their spread doesn't show this error, and how it's shared among the steps is unknown.", "A random 162 steps were searched again on PET-MAD alone, about three times as hard and from another seed. In rev-vdW-DF2 its top was over 0.1 eV lower (about 14% of a typical barrier) in 24, and that much higher in 11. Only 10 of the lower ones were converged saddles that lead to the products, and those were at most 0.5 eV lower.", "As a test of the program alone, VASP made r²SCAN+rVV10 single points on the same structures for 1099 steps of smaller fragments without spin. Its barriers differed from our DFT code's by a mean 0.004 eV (0.6% of their mean size), and by at most 0.03."], "outcome": "The top is a saddle that was converged on DFT's forces, with a negative curvature along its mode. DFT relaxations from its two sides gave the structures before and after it. Those could stop at 0.05 eV/Å, so either may be a shelf and no true minimum.", "top_above_the_reactants_eV": {"r²SCAN+rVV10": 0.77, "optB88-vdW": 0.64, "RPBE": 0.63}, "reaction_energy_eV": {"rev-vdW-DF2": 0.04, "r²SCAN+rVV10": 0.06, "optB88-vdW": 0.07, "RPBE": 0.09, "range": "0.05 eV, of values near zero (0.03 eV without RPBE)", "signs": "agree"}, "rates": {"about": "By transition-state theory, at kT/h over the highest in free energy of the top and the two sides, with no tunnelling, diffusion or count of equivalent paths. Where two fragments meet, a constant is per site, and is to be multiplied by both coverages. The adsorbate's atoms vibrate harmonically on a rigid slab, with imaginary modes and those under 50 cm⁻¹ raised to that, which understates the entropy of what is loosely bound.", "°C": [200, 300, 400], "forward": {"rev-vdW-DF2_zero_point_change_to_the_top_eV": -0.04, "rev-vdW-DF2_prefactor_over_the_top_at_300_°C_per_s": "6.4e+12", "log10_rate_constant_per_s": {"rev-vdW-DF2": [6.3, 7.5, 8.3], "r²SCAN+rVV10": [5.0, 6.4, 7.4], "optB88-vdW": [6.4, 7.5, 8.3], "RPBE": [6.5, 7.6, 8.4], "range": [1.5, 1.2, 1.0], "range_without_RPBE": [1.4, 1.1, 0.9]}}, "backward": {"rev-vdW-DF2_zero_point_change_to_the_top_eV": -0.05, "rev-vdW-DF2_prefactor_over_the_top_at_300_°C_per_s": "1.6e+13", "log10_rate_constant_per_s": {"rev-vdW-DF2": [7.2, 8.3, 9.1], "r²SCAN+rVV10": [6.1, 7.4, 8.3], "optB88-vdW": [7.6, 8.6, 9.4], "RPBE": [7.9, 8.9, 9.6], "range": [1.8, 1.5, 1.3], "range_without_RPBE": [1.5, 1.2, 1.1]}}}, "in_rev-vdW-DF2": {"apart": {"AlH*": "Al to 4 Al and 1 Ti", "Al*": "Al to 5 Al", "H*": "H to 2 Al and 1 Ti"}, "along_the_path": {"before": {"eV_against_the_top_on_the_structures_mesh": -0.54, "parting_Al1–H2_Å": 1.59, "bonded": "Al to 5 Al"}, "top": {"eV_against_the_top_on_the_structures_mesh": 0.0, "parting_Al1–H2_Å": 2.56, "bonded": "Al to 5 Al; H to 1 Al"}, "after": {"eV_against_the_top_on_the_structures_mesh": -0.31, "parting_Al1–H2_Å": 3.65, "bonded": "Al to 5 Al; H to 2 Al"}}, "at_the_top": {"bonds_to_the_slab_Å": {"Al1–Al(s)": [2.67, 2.83, 2.85, 2.86, 2.86], "H2–Al(s)": [1.65]}, "bader_charge_e": -0.54, "bader_charges_e": {"Al1": 0.16, "H2": -0.7}, "work_function_eV": {"clean": 4.3, "with_it": 4.46}, "largest_move_of_a_slab_atom_Å": 0.22, "wavenumbers_cm-1": "345i 100 179 191 380 1582", "structure_Å": "Al1 0.00 0.00 1.36; H2 -1.57 -1.97 1.83; Al(s) -0.07 0.00 -1.31; Al(s) 1.29 -2.12 0.02; Al(s) -1.39 2.12 0.07; Al(s) -1.41 -2.20 0.21; Al(s) 1.29 2.17 0.02"}}, "run_times": ["a search for a fragment's poses with the learned potential PET-MAD (86 atoms): 180 s on 16 vCPUs (Intel Xeon).", "a search for a step's saddles with the learned potential PET-MAD (86 atoms): 346 s on 16 vCPUs (AMD EPYC).", "rev-vdW-DF2 search for a saddle and its ends in our DFT code, with the learned potential PET-MAD choosing the steps, 5 runs (86 atoms): 91 to 614 s each on 16 vCPUs (AMD EPYC, Intel Xeon).", "rev-vdW-DF2 relaxation of a slab in our DFT code (84 atoms): 22 s on 16 vCPUs (AMD EPYC).", "rev-vdW-DF2 single point on a slab in our DFT code, with a search for lower electronic states, 3 runs (84 to 86 atoms): 16 to 228 s each on 16 vCPUs (AMD EPYC).", "r²SCAN+rVV10 single point on a slab in our DFT code, with a search for lower electronic states, 2 runs (84 to 86 atoms): 87 to 497 s each on 16 vCPUs (AMD EPYC, Intel Xeon).", "optB88-vdW single point on a slab in our DFT code, with a search for lower electronic states, 2 runs (84 to 86 atoms): 23 to 41 s each on 16 vCPUs (AMD EPYC).", "RPBE single point on a slab in our DFT code, with a search for lower electronic states, 2 runs (84 to 86 atoms): 21 to 22 s each on 16 vCPUs (AMD EPYC).", "searches for saddles and their ends with a learned potential, and not DFT (86 atoms): 18 s on one shared H100.", "rev-vdW-DF2 force constants of an adsorbate by finite differences in our DFT code (86 atoms): 134 s on 16 vCPUs (AMD EPYC)."]}